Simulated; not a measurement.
{"fragment": "SiH3Cl", "formula": "SiH3Cl", "covered_by": "CH2CHCH2*, 6 in the cell, or 3.8 a nm²", "face": "PtSi(011)", "about": "Part of a network of reactions for the thermal atomic layer deposition of PtSi on itself. The slab was cut from the crystal at rev-vdW-DF2's lattice (a = 5.657, b = 3.626, c = 5.967 Å), and is 8.2 Å thick, with its lowest 50% of atoms held and Si outermost. In rev-vdW-DF2 it had the lowest surface energy of 37 endings of 9 low-index faces that aren't polar, each in its smallest cell, at chemical potentials midway between those of the film's equilibria with its two neighbouring solids. In rev-vdW-DF2's tests of this slab with Cl, CO and an adatom, a finer k-mesh than the energies' moved an energy of adsorption by up to 0.02 eV (1.4%), and more held layers by 0.11 eV (9.7%), where the percentages are of those energies' mean size.", "method": "Plane-wave PAW DFT in our DFT code. rev-vdW-DF2 made the structures and vibrations, from starts that learned potentials proposed, and r²SCAN+rVV10, optB88-vdW and RPBE are single points on those structures. optB88-vdW is close kin to rev-vdW-DF2, so their agreement shows little. RPBE has no dispersion, so it binds large fragments too weakly, to the slab and to each other. A star marks what is adsorbed. Energies are electronic, with no zero-point energy unless they say so. PET-MAD ran with D3 dispersion. The slab is Pt48Si48, with its lowest 48 atoms held, in a cell of 1.58 nm² by 27.5 Å, with a dipole correction. Its k-mesh is 2×2 shifted for structures and 2×2 shifted for energies, which are extrapolated from a Gaussian smearing of 0.2 eV. Each energy had a search for lower electronic states. rev-vdW-DF2's also tested for a magnet, and the other methods have spin only where it found one. In a bond or a structure the slab's atoms are marked (s) and the layer's (l), and z is from the slab's highest atom under the layer alone. Atoms count as bonded within 1.22 times the sum of their covalent radii plus 0.1 Å, and hollows of different stacking aren't told apart. Wavenumbers are with the slab held still, so by the reduced mass the stretch of a bond to one of its atoms is too low, by up to about half where that atom is much the lighter. The layer is held still too, so the stretch of a heavy atom's bond to one of its light atoms can be several times too low. The layer's copies are spectators, and whatever the equation names is added to them. Every structure has that same count, which stay whole on the slab but are arranged anew, and its energy is taken against the layer alone, as its own search arranged it, which needn't be the lowest way. What is added can squeeze the spectators into the rest of a small cell, which can cost more than on a wide face at this coverage. Only a metal atom that is added, bare or in a complex, may bond to spectators, and not if one of its ligands is their like. Any other bond to one counts as another species, and so as another step. Whether such a layer would form, or last at a process's temperature, isn't tested here.", "the_layer_alone_in_rev-vdW-DF2": {"copies_by_their_bonds": {"C to 1 Si": 4, "C to 1 Pt; C to 1 Si (×2)": 2}}, "known_errors": ["Against 9 binding energies of H, O and small molecules on Ru, Rh and Ir, derived from measurements, the mean absolute error was 0.33 eV (29% of the mean size) in rev-vdW-DF2, 0.49 (43%) in r²SCAN+rVV10, 0.33 (29%) in optB88-vdW and 0.29 (25%) in RPBE. In rev-vdW-DF2, all of them were too strong. RPBE's error is mostly that of NH₃ and two alkanes, which it binds too weakly or not at all. In rev-vdW-DF2, 7 differences between them of over 0.2 eV (0.61 on average) were 25% off, and 100% had the right sign. So rev-vdW-DF2 missed our pass mark (0.2 eV and 25%, with differences under 50% off and 85% right in sign). Trends between faces are barely tested. No measured case had a halogen, a precursor or a large ligand, or was on Mo or a compound.", "That check is of clean faces. Among spectators only two values were checked, water's binding among O on Ru and CO's barrier to burning among O on Rh (with 0.44 of a layer, against the measured 0.5), and the mean absolute error was 0.18 eV (20% of the mean size) in rev-vdW-DF2, 0.33 (37%) in r²SCAN+rVV10, 0.18 (21%) in optB88-vdW and 0.27 (30%) in RPBE. These are too few for a pass.", "A lower arrangement may exist. A fragment that is no step's reactant has seldom had such a start.", "Of 161 random states and tops on covered faces, a search twice as long from another seed found one lower by over 0.1 eV for 29 (18%), by 1.12 eV at most, and only a higher one for 25. It found one for 1 of the 2 that had none.", "In 14 random cases with no spin in the narrower cells, VASP's r²SCAN+rVV10 gave the saddles' heights over their two ends within 0.008 eV of this program's on average (1.0% of their mean size), and 0.04 eV at worst."], "search": "The learned potential PET-MAD relaxed 56 starts, and then 32 changes to the lowest. The starts brought the free molecule down onto the layer or into a hole in it, or took its poses from the clean face, so a lower form may lie behind a barrier. Another learned potential relaxed the lowest again. DFT relaxed 5 of the proposed structures.", "reaction": "SiH3Cl(g) → SiH3Cl*", "its_energy_eV": {"covered": {"rev-vdW-DF2": -0.35, "r²SCAN+rVV10": -0.37, "optB88-vdW": -0.48, "RPBE": 0.24, "range": "0.72 eV, 200% of their mean size (0.13 eV without RPBE)", "signs": "differ, but only by RPBE's"}, "clean": {"rev-vdW-DF2": -0.32, "r²SCAN+rVV10": -0.35, "optB88-vdW": -0.4, "RPBE": 0.19}}, "rise_from_the_clean_face_eV": {"rev-vdW-DF2": -0.03, "r²SCAN+rVV10": -0.03, "optB88-vdW": -0.08, "RPBE": 0.06, "range": "0.14 eV, of values near zero (0.05 eV without RPBE)", "signs": "differ, but only by RPBE's"}, "in_rev-vdW-DF2": {"bonded": "it lies clear of the slab", "bonded_on_the_clean_face": "no bond to the slab", "bonds_to_the_slab_Å": "none, and the nearest contact is 3.93 Å", "own_bonds_Å": {"Si1–H2": 1.49, "Si1–H3": 1.49, "Si1–H4": 1.49, "Si1–Cl5": 2.08}, "bader_charge_e": -0.01, "bader_charges_e": {"Si1": 2.69, "H2": -0.64, "H3": -0.65, "H4": -0.65, "Cl5": -0.76}, "work_function_eV": {"the_layer_alone": 4.15, "with_it": 3.97}, "wavenumbers_cm-1": "36 38 46 54 76 113 512 635 640 912 917 925 2176 2190 2194", "to_the_nearest_spectators_Å": ["Cl5–H(l) 2.87", "Cl5–H(l) 2.98", "Cl5–H(l) 2.98"], "structure_Å": "Si1 0.00 0.00 4.58; H2 1.49 0.03 4.59; H3 -0.51 -0.86 5.68; H4 -0.56 1.37 4.68; Cl5 -0.62 -0.82 2.78; H(l) 2.19 -1.33 2.44; H(l) -1.43 -3.54 1.86; H(l) -1.56 1.96 2.30"}, "run_times": ["a search for a fragment's layers with the learned potential PET-MAD (208 atoms): 12,442 s on 16 vCPUs (AMD EPYC).", "anneals by molecular dynamics, and relaxations with a learned potential, and not DFT (144 atoms): 141 s on one shared H100.", "relaxations with a learned potential, and not DFT, 2 runs (144 to 149 atoms): 1 to 2 s each on one shared H100.", "rev-vdW-DF2 relaxation of a slab in our DFT code, 9 runs (144 to 149 atoms): 244 to 886 s each on 16 vCPUs (AMD EPYC, Intel Xeon).", "rev-vdW-DF2 single point on a slab in our DFT code, with a search for lower electronic states, 3 runs (144 to 149 atoms): 88 to 814 s each on 16 vCPUs (AMD EPYC, Intel Xeon).", "a search for a fragment's poses with the learned potential PET-MAD (101 atoms): 316 s on 16 vCPUs (Intel Xeon).", "a search for a fragment's poses among spectators with the learned potential PET-MAD (149 atoms): 797 s on 16 vCPUs (AMD EPYC).", "r²SCAN+rVV10 single point on a slab in our DFT code, with a search for lower electronic states, 2 runs (144 to 149 atoms): 264 to 410 s each on 16 vCPUs (AMD EPYC, Intel Xeon).", "optB88-vdW single point on a slab in our DFT code, with a search for lower electronic states, 2 runs (144 to 149 atoms): 52 to 92 s each on 16 vCPUs (AMD EPYC).", "RPBE single point on a slab in our DFT code, with a search for lower electronic states, 2 runs (144 to 149 atoms): 44 to 64 s each on 16 vCPUs (AMD EPYC, Intel Xeon).", "rev-vdW-DF2 force constants of an adsorbate by finite differences in our DFT code (149 atoms): 1,776 s on 16 vCPUs (Intel Xeon)."]}